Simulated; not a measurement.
{"formula": "BaAgScS3", "space_group": "P2_1/m", "property": "band gap", "method": {"name": "HSE06, without phonons or spin–orbit coupling, but for the values that name the coupling", "program": "dft", "known_error": "In our tests on 80 compounds of Cu or Ag, HSE06 missed the measured gap by 0.35 eV on average, and was usually too narrow."}, "notes": ["HSE06's band edges were sought on its k-mesh, at points where the ground state's bands lie at or near their edges, and where its own levels pointed to a narrower gap. So a place that symmetry doesn't fix is usually taken from those bands, and is only rough.", "Coordinates of k are in the reciprocal axes of the conventional cell."], "structure": {"cell": {"a": 8.046, "b": 4.003, "c": 9.129, "beta": 107.89}, "sites": [["Ag", "2e", 0.0951, 0.25, 0.0954], ["Ba", "2e", 0.2246, 0.25, 0.756], ["Sc", "2e", 0.6778, 0.25, 0.6514], ["S", "2e", 0.111, 0.25, 0.3723], ["S", "2e", 0.542, 0.25, 0.3586], ["S", "2e", 0.731, 0.25, 0.9525]], "relaxed_in": "r²SCAN", "starting_structure": "a calculated one from the Open Quantum Materials Database"}, "values": {"band_gap_eV": 1.66, "gap_type": "indirect", "valence_top_at": "Γ", "conduction_bottom_at": "zone-boundary point k = (0, 0, 0.5)", "least_direct_gap_eV": 1.79, "least_direct_gap_at": "near k = (0, 0, 0.22)", "band_gap_with_spin_orbit_eV": 1.65}, "ground_state": {"method": "r²SCAN", "program": "dft", "energy_above_hull_meV_per_atom": 25, "band_gap_eV": 1.05, "magnetic_order": "none"}, "notes_on_the_results": {"notes": ["The gap with spin–orbit coupling is HSE06's, less the 0.01 eV that the coupling takes from the gap in r²SCAN on this structure."]}, "run_times": {"this_property": ["HSE06 single point with band energies (12 atoms, 70 k-points, bands at 3 k-points): 41 s on 16 vCPUs (AMD EPYC).", "r²SCAN+SOC single point with band energies (12 atoms, 36 k-points, with a search for the band edges over many further k-points): 16 s on 16 vCPUs (AMD EPYC).", "Together these used 15 vCPU-minutes.", "Of these, the runs added for a study of the band edges with spin–orbit coupling (methods run: r²SCAN+SOC) used 4.3 vCPU-minutes.", "A calculation may also rest on runs that weren't added for it."]}}